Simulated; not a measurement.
{"material": "amorphous SiO₂/largely crystalline HfO₂ with an oxide layer of 75% Li and 25% Ca", "family": "dipole layers between amorphous silica and largely crystalline hafnia", "design": {"dopant": "Li", "codopant": "Ca", "share": 25}, "added_cations_1e14_per_cm2": {"Ca": 1.81, "Li": 5.44}, "method": "Learned potentials made this structure. NEP89 quenched the two films, and PET-MAD relaxed them, and then, with every mass set to 25 u, melted the middle of the stack at 5000 K, held it at 3200 K for 4.5 ps, cooled it to 1400 K in 9 ps and then to 100 K, and relaxed it. r²SCAN at 500 eV (PAW, Γ point, dipole correction) then relaxed it for up to 12 steps, towards 0.12 eV/Å. Atoms tagged 0 stayed where the potentials put them, and those tagged 2 moved as one body. The undoped stacks' and crystalline oxides' values were calculated beforehand in the DFT code, with the same PAW files. A threshold shift is the vacuum step of a blank, which is the same stack with a layer of HfO₂, less this stack's.", "check_against_measurements": "This method missed its check: for six elements, differences between mean shifts were 0.32 V off, where 0.25 was allowed and predicting no change gives 0.44. That supports a large change's direction, and not its size. The other quantities are unchecked. No measured shift was compared for Ca. No measured shift was compared for Li.", "limits": "There is no silicon channel, gate metal or fixed charge, and the layer was put at the interface by hand. The potentials have no explicit long-range electrostatics. PET-MAD's energies favour large dipoles more than r²SCAN's do, so it probably exaggerates differences between layers. The slab's free faces can set its gap. The melt's height is fixed by an assumed volume for each oxide, which the added thickness mostly repeats.", "note": "This is one small glass. Its step scatters from glass to glass by 0.6 to 1.2 V, depending on the layer, so only the mean of many is a prediction. A state's shares are as the DFT code divides it among the atoms, and another division would give other shares.", "zero_of_the_shifts": "The blank only adds HfO₂ to HfO₂, which should shift nothing, yet its vacuum step lies 0.26 ± 0.05 V from that of the stack with no layer, for an unknown cause. So the zero of these shifts is unsure by about that much, and those from the blank were mostly more negative than the measured ones.", "threshold_shift_of_all_cells_V": {"mean": -0.872, "standard_error": 0.086, "cells": 127, "mean_from_the_stack_with_no_layer": -0.613}, "r2SCAN": {"vacuum_step_hafnia_less_silica_eV": -0.761, "slab_gap_eV": 4.37, "highest_filled_state_shares": {"O": 0.95, "Si": 0.0, "Hf": 0.04, "Li": 0.0, "Ca": 0.0}, "lowest_empty_state_shares": {"O": 0.38, "Si": 0.0, "Hf": 0.62, "Li": 0.0, "Ca": 0.0}, "threshold_shift_V": -1.238, "largest_force_left_eV_per_angstrom": 0.11, "dopants": {"Ca": {"effective_coordination_number": 4.85, "oxygen_bond_angstrom": 2.419, "share_of_its_oxygens_on_Si": 0.18, "share_of_its_oxygens_on_Hf": 0.91}, "Li": {"effective_coordination_number": 2.68, "oxygen_bond_angstrom": 1.952, "share_of_its_oxygens_on_Si": 0.62, "share_of_its_oxygens_on_Hf": 0.62}}, "Si_O_Si_bridges": 43, "oxygens_on_one_Si": 10, "O_O_bonds": 0}, "HSE06_on_that_structure": {"vacuum_step_hafnia_less_silica_eV": -0.864, "slab_gap_eV": 5.462}, "structure_from_the_learned_potentials": {"cell_angstrom": [10.5, 10.5, 28.0], "elements": "O O O O Si O O Si O O O Si O O Si O O Si O O O O O O O O O O Si O Si O Si O O Si O Si O O O O Si O Si O O Si O O Si Si Si O O Si O O O O O Si Si O Si Si O Si Si Si O O O O O O O O O O O Hf Hf O Hf Hf O O O O O O O O O O O O O Hf O Hf O Hf O O O Hf O O O O Hf O O O O O Hf O Hf O Hf Hf Hf Hf Hf Hf Hf Hf O O O Hf Hf O O Hf O O O Hf O Hf Li O O Ca O Li Li Ca Li O Li O Li", "tags": "1011110101001111001100110100100110001000100101010101011100000001010010011121111122212121112221212222221212111222111122121121111121221222222211121111111111111", "positions_angstrom": [[1.074, 1.971, 10.051], [8.316, 8.392, 5.668], [4.285, 4.968, 9.731], [0.954, 10.368, 12.518], [10.372, 2.575, 10.954], [6.002, 3.726, 14.425], [6.318, 6.711, 5.489], [4.369, 3.63, 10.618], [1.421, 1.264, 5.743], [4.669, 2.317, 9.699], [6.534, 1.057, 6.168], [5.37, 5.598, 6.181], [3.217, 7.416, 9.241], [4.897, 1.732, 13.197], [7.797, 8.936, 13.468], [9.26, 1.407, 11.121], [9.181, 1.003, 5.809], [1.27, 0.757, 9.04], [6.586, 9.131, 14.528], [7.412, 2.281, 12.685], [0.269, 9.429, 5.944], [5.67, 9.144, 5.976], [7.837, 7.666, 12.396], [1.911, 5.394, 12.661], [2.613, 5.385, 7.784], [4.252, 10.348, 10.738], [7.86, 4.992, 8.345], [8.038, 2.604, 7.526], [2.035, 3.758, 12.719], [3.978, 0.631, 5.944], [2.709, 4.539, 6.4], [8.996, 6.232, 10.264], [2.057, 6.946, 13.137], [3.137, 3.019, 6.697], [5.168, 0.045, 8.241], [8.206, 8.943, 8.568], [1.278, 9.792, 9.885], [0.126, 0.5, 6.326], [1.202, 4.577, 5.807], [2.591, 0.856, 8.113], [0.54, 3.161, 12.306], [9.595, 8.329, 7.989], [6.825, 8.054, 6.25], [2.511, 3.104, 14.135], [2.78, 1.459, 6.612], [5.566, 3.856, 11.718], [8.992, 4.563, 6.006], [8.779, 7.626, 11.061], [10.44, 6.802, 6.015], [3.029, 3.357, 11.495], [10.389, 5.257, 6.488], [1.006, 9.216, 11.466], [3.793, 6.082, 8.624], [10.244, 8.205, 11.353], [9.576, 3.724, 10.145], [7.753, 1.072, 11.595], [3.939, 5.173, 5.512], [8.042, 10.459, 8.002], [7.034, 8.044, 7.879], [0.086, 0.824, 7.939], [4.993, 6.322, 7.581], [9.786, 8.22, 6.374], [7.77, 4.099, 6.995], [8.088, 8.781, 10.134], [9.235, 4.966, 9.214], [5.142, 0.734, 9.77], [6.305, 4.276, 6.337], [5.329, 0.082, 6.618], [5.931, 2.95, 13.004], [7.97, 1.132, 6.891], [10.423, 5.112, 8.123], [2.162, 8.062, 11.891], [3.284, 7.145, 14.152], [8.098, 5.825, 15.635], [5.776, 7.112, 22.457], [8.311, 8.408, 16.981], [4.569, 3.499, 18.849], [9.632, 3.661, 18.782], [4.329, 0.331, 18.861], [0.825, 7.261, 14.204], [8.538, 1.861, 20.695], [1.818, 8.858, 22.083], [4.404, 0.109, 20.984], [3.13, 0.002, 14.428], [9.652, 3.611, 20.984], [3.766, 8.94, 18.19], [5.816, 5.356, 20.501], [7.206, 0.643, 18.238], [1.902, 10.086, 18.378], [9.16, 8.792, 14.333], [8.218, 7.107, 22.509], [2.966, 0.109, 22.508], [3.289, 5.359, 20.696], [1.951, 3.931, 18.452], [0.525, 7.111, 22.455], [0.243, 5.77, 16.401], [5.776, 3.608, 22.459], [0.568, 8.857, 20.498], [2.966, 3.608, 22.511], [1.818, 5.358, 22.083], [8.217, 0.108, 22.507], [7.07, 8.858, 22.084], [7.218, 3.089, 17.365], [1.818, 1.857, 22.083], [3.128, 5.217, 16.285], [0.566, 5.359, 20.497], [9.678, 0.085, 18.836], [9.439, 7.296, 15.693], [9.839, 7.077, 18.868], [3.289, 1.86, 20.695], [8.54, 8.858, 20.694], [8.538, 5.36, 20.693], [0.393, 5.265, 18.371], [6.689, 0.886, 10.416], [0.388, 1.841, 17.195], [5.634, 8.948, 17.41], [8.217, 3.61, 22.511], [5.816, 1.851, 20.501], [2.086, 6.9, 15.971], [0.566, 1.85, 20.499], [1.904, 1.78, 18.357], [5.509, 1.062, 16.2], [7.069, 1.857, 22.085], [7.043, 9.968, 16.444], [0.192, 8.954, 18.389], [3.723, 5.275, 18.168], [8.914, 1.808, 17.792], [6.739, 4.544, 16.105], [4.403, 3.61, 20.987], [5.568, 1.8, 18.167], [2.966, 7.108, 22.509], [5.817, 8.857, 20.501], [0.499, 8.461, 16.478], [9.654, 0.11, 20.982], [7.069, 5.359, 22.085], [3.289, 8.859, 20.694], [0.526, 3.611, 22.453], [4.404, 7.111, 20.984], [5.776, 0.11, 22.457], [0.525, 0.109, 22.455], [5.63, 5.577, 17.274], [3.902, 1.623, 14.997], [4.418, 7.128, 18.927], [9.654, 7.11, 20.982], [8.247, 1.333, 14.225], [2.018, 6.692, 18.157], [8.532, 0.91, 15.99], [0.919, 9.917, 14.674], [3.197, 8.496, 16.394], [3.747, 8.597, 10.502], [1.519, 7.966, 8.918], [6.742, 7.308, 18.47], [2.08, 3.674, 15.984], [7.908, 10.33, 12.625], [4.201, 8.759, 14.777], [3.129, 2.085, 16.835], [3.629, 0.418, 12.407]]}, "structure_after_r2SCAN": {"cell_angstrom": [10.5, 10.5, 28.0], "elements": "O O O O Si O O Si O O O Si O O Si O O Si O O O O O O O O O O Si O Si O Si O O Si O Si O O O O Si O Si O O Si O O Si Si Si O O Si O O O O O Si Si O Si Si O Si Si Si O O O O O O O O O O O Hf Hf O Hf Hf O O O O O O O O O O O O O Hf O Hf O Hf O O O Hf O O O O Hf O O O O O Hf O Hf O Hf Hf Hf Hf Hf Hf Hf Hf O O O Hf Hf O O Hf O O O Hf O Hf Li O O Ca O Li Li Ca Li O Li O Li", "tags": "1011110101001111001100110100100110001000100101010101011100000001010010011121111122212121112221212222221212111222111122121121111121221222222211121111111111111", "positions_angstrom": [[1.123, 2.023, 9.99], [8.316, 8.392, 5.668], [4.26, 4.97, 9.71], [1.178, 10.419, 12.482], [10.422, 2.581, 10.914], [6.223, 3.819, 14.214], [6.318, 6.711, 5.489], [4.426, 3.612, 10.531], [1.421, 1.264, 5.743], [4.737, 2.332, 9.584], [6.534, 1.057, 6.168], [5.37, 5.598, 6.181], [3.269, 7.443, 9.215], [5.065, 1.792, 13.019], [7.93, 8.96, 13.372], [9.361, 1.352, 11.018], [9.181, 1.003, 5.809], [1.27, 0.757, 9.04], [6.752, 9.105, 14.459], [7.559, 2.349, 12.5], [0.269, 9.429, 5.944], [5.67, 9.144, 5.976], [7.916, 7.64, 12.375], [2.094, 5.361, 12.456], [2.613, 5.385, 7.784], [4.258, 10.401, 10.724], [7.86, 4.992, 8.345], [8.038, 2.604, 7.526], [2.15, 3.732, 12.624], [3.978, 0.631, 5.944], [2.709, 4.539, 6.4], [9.071, 6.255, 10.24], [2.187, 6.925, 12.92], [3.137, 3.019, 6.697], [5.168, 0.045, 8.241], [8.206, 8.943, 8.568], [1.284, 9.816, 9.861], [0.126, 0.5, 6.326], [1.202, 4.577, 5.807], [2.591, 0.856, 8.113], [0.626, 3.15, 12.264], [9.595, 8.329, 7.989], [6.825, 8.054, 6.25], [2.654, 3.116, 14.042], [2.78, 1.459, 6.612], [5.67, 3.913, 11.549], [8.992, 4.563, 6.006], [8.838, 7.641, 11.036], [10.44, 6.802, 6.015], [3.126, 3.237, 11.426], [10.389, 5.257, 6.488], [1.072, 9.249, 11.447], [3.793, 6.082, 8.624], [10.255, 8.315, 11.351], [9.578, 3.734, 10.161], [7.832, 1.069, 11.478], [3.939, 5.173, 5.512], [8.042, 10.459, 8.002], [7.034, 8.044, 7.879], [0.086, 0.824, 7.939], [4.993, 6.322, 7.581], [9.786, 8.22, 6.374], [7.77, 4.099, 6.995], [8.09, 8.774, 10.128], [9.235, 4.966, 9.214], [5.168, 0.75, 9.744], [6.305, 4.276, 6.337], [5.329, 0.082, 6.618], [6.083, 3.02, 12.82], [7.97, 1.132, 6.891], [10.423, 5.112, 8.123], [2.198, 8.044, 11.692], [3.463, 7.214, 13.852], [8.446, 5.968, 15.348], [6.217, 7.202, 22.176], [8.804, 8.534, 16.823], [5.014, 3.62, 18.576], [10.068, 3.7, 18.488], [4.779, 0.401, 18.598], [0.969, 7.152, 13.985], [8.98, 1.95, 20.413], [2.26, 8.947, 21.802], [4.846, 0.199, 20.703], [3.242, 0.124, 14.388], [10.093, 3.7, 20.702], [4.194, 9.009, 17.948], [6.258, 5.445, 20.22], [7.615, 0.802, 17.929], [2.31, 10.163, 18.094], [9.345, 8.906, 14.152], [8.659, 7.196, 22.228], [3.407, 0.198, 22.226], [3.731, 5.449, 20.414], [2.34, 3.996, 18.155], [0.966, 7.2, 22.174], [0.604, 5.86, 16.183], [6.217, 3.698, 22.177], [1.009, 8.946, 20.217], [3.407, 3.698, 22.23], [2.259, 5.448, 21.802], [8.658, 0.198, 22.226], [7.512, 8.947, 21.803], [7.655, 3.2, 16.968], [2.26, 1.946, 21.802], [3.482, 5.306, 16.017], [1.008, 5.449, 20.216], [10.125, 0.223, 18.542], [9.84, 7.38, 15.42], [10.248, 7.158, 18.603], [3.73, 1.95, 20.413], [8.982, 8.948, 20.413], [8.979, 5.449, 20.412], [0.802, 5.354, 18.115], [6.735, 0.89, 10.332], [0.84, 1.882, 16.789], [6.097, 9.024, 17.263], [8.658, 3.7, 22.23], [6.258, 1.94, 20.22], [2.446, 7.004, 15.714], [1.007, 1.939, 20.218], [2.231, 1.826, 18.124], [5.915, 1.104, 15.886], [7.51, 1.946, 21.804], [7.464, 10.006, 16.266], [0.556, 9.03, 18.097], [4.11, 5.362, 17.891], [9.315, 1.916, 17.478], [7.089, 4.683, 15.8], [4.845, 3.699, 20.706], [5.896, 1.898, 17.846], [3.407, 7.198, 22.227], [6.258, 8.946, 20.22], [0.921, 8.61, 16.169], [10.096, 0.199, 20.701], [7.51, 5.448, 21.804], [3.73, 8.948, 20.413], [0.967, 3.7, 22.172], [4.845, 7.2, 20.703], [6.218, 0.199, 22.176], [0.966, 0.198, 22.174], [6.006, 5.665, 17.008], [4.183, 1.662, 14.849], [4.825, 7.198, 18.659], [10.096, 7.199, 20.701], [8.226, 1.552, 14.142], [2.405, 6.771, 17.905], [9.026, 0.935, 15.685], [0.872, 10.549, 14.728], [3.708, 8.463, 16.172], [3.832, 8.615, 10.482], [1.6, 8.04, 8.938], [7.169, 7.331, 18.244], [2.38, 3.77, 15.867], [7.922, 10.345, 12.517], [4.52, 8.815, 14.502], [3.651, 2.157, 16.758], [3.423, 0.524, 12.312]]}, "run_times": ["melt and quench of 2 cells with the learned potential PET-MAD, 64 runs (157 atoms): 1,968 to 5,883 s each on 4 vCPUs (AMD EPYC, Intel Xeon).", "r²SCAN relaxation, 127 runs (157 atoms): 94 to 970 s each on 16 vCPUs (AMD EPYC, Intel Xeon).", "HSE06 single point, 4 runs (157 atoms): 369 to 795 s each on 16 vCPUs (AMD EPYC, Intel Xeon)."]}